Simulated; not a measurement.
{"property": "core-level binding energies and their shifts (XPS)", "surface": "Si(100)-(2×1), with one H on each dimer atom", "species": "What this step leaves on the surface.", "step": "Ligand exchange on a hydrogen-ended face, on Si(100)-(2×1), with one H on each dimer atom: Cu(hfac)₂ binds at Si–H and loses hfac as Hhfac", "equation": "Si–H* + Cu(hfac)₂ → Si–Cu(hfac)* + Hhfac", "notation": "A star marks what is bound to the surface. hfac is hexafluoroacetylacetonato.", "molecules": ["Cu(hfac)₂, bis(hexafluoroacetylacetonato)copper", "Hhfac, hexafluoroacetylacetone (enol)"], "structure_from": "r²SCAN+rVV10 in our DFT code relaxed it, after a search with a learned potential. In that functional the step's energy is +0.23 eV, where a negative one is downhill. That doesn't show that the step occurs, and the product may have lower forms.", "series": ["Core levels after a step on several surfaces: Cu(hfac)₂ binds at X–H and loses hfac as Hhfac, changing the surface", "Core levels after a step on Si(100)-(2×1), with one H on each dimer atom: M(hfac)₂ binds at Si–H and loses hfac as Hhfac, changing the central atom M", "Core levels after a step on Si(100)-(2×1), with one H on each dimer atom: CuL₂ binds at Si–H and loses L as HL, changing the ligand L", "Core levels after a step on Si(100)-(2×1), with one H on each dimer atom: a precursor of Cu binds at Si–H and loses hfac as Hhfac, changing the rest of the precursor"], "slab": "The slab was cut from the bulk crystal, with 7 atomic layers and an H-capped back. The lowest 2 layers and their H are held. Here its cell has 56 Si, 24 H, Cu, 6 F, 5 C and 2 O in all, on 1.18 nm², which makes 0.85 of the added species per nm². This is the flat monohydride, whereas a wafer that was last cleaned in HF is rougher and richer in H.", "definition": "A binding energy is the energy that takes one electron out of that atom's core shell, with the other electrons relaxed and the nuclei held, as in the main line of an X-ray photoelectron spectrum (XPS). It counts from the clean face's vacuum level, with the substrate's own lines held where they are on the clean face, as spectra are aligned in practice. A measured spectrum counts from the sample's Fermi level, and so lies several eV lower, so it's the distances between the lines here, the substrate's included, that compare with one. A shift is this line less the other, so that a positive one is a higher binding energy. Its initial-state part is the change in the depth of the shell's Kohn–Sham level without a hole, and its final-state part is the rest, which is negative where the hole is better screened. Satellites, multiplets and vibrations are left out.", "method": "Plane-wave PAW DFT in VASP 6.6.1, in r²SCAN, HSE06 and PBEsol, all on that one structure, with a cutoff of 450 eV, real-space projectors, Gaussian smearing of 0.05 eV, a shifted 2×2 mesh, and the Coulomb kernel cut off across the vacuum. The PAW files are Si_GW, H, Cu, F, C and O. Each energy is the difference of two self-consistent total energies, with and without the hole (ΔSCF). The hole is spherical and has no spin, and the rest of the core is frozen. The runs are spin-polarised, with the total moment held at 1 μB. The electron leaves the slab. Our own classical correction turns the thin slab, with a hole in every cell, into a thick solid with one hole. It treats the hole as a charge in a layered dielectric (after Komsa and Pasquarello, Phys. Rev. Lett. 110, 095505, 2013), whose permittivity is the slab's own answer to a field in r²SCAN. With a hole the bands' fillings are held, with few or no empty bands, so VASP's warnings of too few bands and of their order are expected. The energy is minimised until a step gains under 3 meV, or for at most 21 steps (twice, if those still gain over 30), in PBEsol from the ground state's orbitals, and then in each other functional from the last one's. That aims at the state which grows out of the ground state, though where the hole pulls an empty level down, electrons can drift into it. HSE06 took one point of that mesh, plus r²SCAN's change from there to the whole mesh. Charges are Bader's, from critic2, and count the hole's own. They're only a rough guide to a shift, since a hole makes its atom's basin swell, and the border between two atoms of one element moves easily. So a species' gain of Bader electrons overstates what the hole draws from the slab, most of all where its atom is bonded to the surface. A bond here is a distance within about 0.4 Å of the sum of two covalent radii.", "scale": "The calculation gives only differences, so each functional is made to match one measured line of each element, which no shift depends on: Cu 2p3/2 at 932.7 eV from the Fermi level in copper (as given by the X-Ray Data Booklet), with HSE06 made to match r²SCAN on Cu(hfac)(vtms) gas instead; O 1s at 539.9 eV in H2O gas (as given by Ozaki et al., 2016); F 1s at 694.31 eV in HF gas (as given by Beach, 1985); C 1s at 290.84 eV in CH4 gas (as given by Wang and Chong, 2025); Si 2p3/2 at 107.1 eV in SiH4 gas (our estimate from the 107.3 eV that Ozaki et al., 2016 give for Si 2p, which we take for the doublet's centre). ", "known_errors": "Our lab check was on bare and ended faces of Si, Ge, diamond and SiC, small organic molecules on Si and Ge, and bare III–V faces. r²SCAN missed 31 measured shifts between two lines of one element in one sample by 0.12 eV on average, or 25% of their mean size (HSE06 by 0.12 eV and PBEsol by 0.14 eV), and by 0.6 at most, and had the right sign in 24 of the 25 of 0.2 eV or more. It missed 6 distances between lines of unlike elements by 0.17 eV on average, or 0.06% (HSE06 by 0.16 eV and PBEsol by 0.24 eV), and by 0.3 at most. In a change of those from one species or surface to another it missed by 0.23 eV, or 25% of the changes' mean size. That met our own marks. It had no case like this one, with such a species on this sort of substrate, so these values' errors may be larger. A transition metal's own line in a compound is less sure: r²SCAN missed 6 measured shifts of Ti, Cr, Fe and Co between gases by 0.45 eV on average, or 18% (HSE06 by 0.30 eV). The scale of Cu is set in a metallic crystal, and carries over to other materials less well. On such scales r²SCAN's binding energies of gases were off from measurements by -0.1 to +0.1 eV for Sn, -1.2 to -0.3 eV for Ti, -1.1 to -0.3 eV for Cr, +0.3 to +0.4 eV for Fe and +0.2 to +0.9 eV for Co (at most 0.3%), and no other element was tested. A distance between such a line and another element's has that error too, and shifts between like compounds should be surer. On the molecules by which we chose the PAW files, r²SCAN's shifts differed on average from those of all-electron PySCF, whose whole core relaxes, by 0.09 eV for Cu (16%; 3 molecules; 0.10 eV in the final-state part alone), 0.03 eV for O (2%; 8 molecules; 0.05 eV in the final-state part alone), 0.03 eV for F (3%; 8 molecules; 0.01 eV in the final-state part alone), 0.05 eV for C (1%; 10 molecules; 0.03 eV in the final-state part alone) and 0.18 eV for Si (7%; 6 molecules; 0.11 eV in the final-state part alone). In tests on a few insulators and semiconductors, a line moved by 0.03 eV on average and 0.16 at most with the holes twice as far apart, at the same coverage (21 holes, in PBEsol); by 0.03 eV on average and 0.10 at most with a thicker slab (9 holes, in PBEsol); by 0.01 eV on average and 0.08 at most with a finer k-mesh (15 holes, in PBEsol); by 0.03 eV on average and 0.13 at most with a cutoff of 600 eV and exact projectors (9 holes, in r²SCAN). No shift of a surface species from a free molecule was checked against measurements, and such a one also has the error of the face's vacuum level. The lines are for this coverage, and include the field of the species in the other cells. In three PBEsol tests outside metals, a quarter of the coverage moved a line by 0.14 to 0.37 eV, or 14 to 27% of the species' change to the vacuum level. A line also depends on its structure: bonds 0.02 Å shorter moved one molecule's Hf 4f by 0.22 eV.", "substrate": {"about": "Its own lines are of a hole on one atom near the clean slab's middle, which is only 4 Å under its outermost atoms, moved by their initial-state shifts to the mean of that element's atoms there.", "binding_energy_eV": {"Si 2p3/2": {"r²SCAN": 103.85, "HSE06": 103.91, "PBEsol": 103.99}}, "standard_deviation_of_those_atoms'_levels_in_r²SCAN_eV": {"Si": 0.17}, "electronic_permittivity_in_the_slab's_middle_in_r²SCAN": 11.6, "change_of_the_vacuum_level_from_the_clean_face's_in_r²SCAN_eV": 0.58}, "lines": [{"line": "Cu 2p3/2", "atom": "Cu1", "which_is": "Cu in C5HCuF6O2, bonded to 2 O, and to 3 Si of the surface", "atoms_like_it_with_itself": 1, "bond_lengths_ang": {"O": [1.97, 1.97], "surface Si": [2.25, 2.33, 2.64]}, "height_over_the_clean_face's_outermost_heavy_atom_ang": 1.1, "binding_energy_eV": {"r²SCAN": 937.58, "HSE06": 937.52, "PBEsol": 937.56}, "shifts": [{"from": "free Cu(hfac)(vtms)'s Cu bonded to 2 O and 2 C", "eV": {"r²SCAN": -2.1, "HSE06": -2.16, "PBEsol": -2.15}, "initial-state_part_in_r²SCAN_eV": 0.06, "final-state_part_in_r²SCAN_eV": -2.16}], "in_r²SCAN": {"bader_charge_without_and_with_the_hole_e": [0.39, 0.94], "species'_gain_of_bader_electrons_with_the_hole": 0.35, "moment_without_and_with_the_hole_muB": [0.11, 0.04], "correction_for_the_hole's_images_already_included_eV": 2.62}}, {"line": "O 1s", "atom": "O2", "which_is": "O in C5HCuF6O2, bonded to C and Cu", "atoms_like_it_with_itself": 2, "bond_lengths_ang": {"C": [1.26], "Cu": [1.97]}, "height_over_the_clean_face's_outermost_heavy_atom_ang": 2.6, "doubt": "Its energy was slow to settle, probably as electrons drifted into a level that the hole pulls down. So every functional's value may include some or all of that transfer, and a measured line may be split, or lie higher. ", "binding_energy_eV": {"r²SCAN": 536.33, "HSE06": 536.17, "PBEsol": 536.37}, "shifts": [{"from": "free H2O's O bonded to 2 H", "eV": {"r²SCAN": -3.57, "HSE06": -3.73, "PBEsol": -3.53}, "initial-state_part_in_r²SCAN_eV": 0.59, "final-state_part_in_r²SCAN_eV": -4.16}], "in_r²SCAN": {"bader_charge_without_and_with_the_hole_e": [-1.17, -0.72], "species'_gain_of_bader_electrons_with_the_hole": 0.27, "range_of_the_like_atoms'_initial-state_shifts_from_this_one_eV": [0.0, 0.1], "correction_for_the_hole's_images_already_included_eV": 3.07}}, {"line": "F 1s", "atom": "F3", "which_is": "F in C5HCuF6O2, bonded to C", "atoms_like_it_with_itself": 6, "bond_lengths_ang": {"C": [1.34]}, "height_over_the_clean_face's_outermost_heavy_atom_ang": 6.0, "binding_energy_eV": {"r²SCAN": 692.71, "HSE06": 692.73, "PBEsol": 692.66}, "shifts": [{"from": "free HF's F bonded to H", "eV": {"r²SCAN": -1.6, "HSE06": -1.58, "PBEsol": -1.65}, "initial-state_part_in_r²SCAN_eV": 1.03, "final-state_part_in_r²SCAN_eV": -2.63}], "in_r²SCAN": {"bader_charge_without_and_with_the_hole_e": [-0.67, 0.07], "species'_gain_of_bader_electrons_with_the_hole": 0.17, "range_of_the_like_atoms'_initial-state_shifts_from_this_one_eV": [-0.1, 0.07], "correction_for_the_hole's_images_already_included_eV": 3.57}}, {"line": "C 1s", "atom": "C4", "which_is": "C in C5HCuF6O2, bonded to O and 2 C", "atoms_like_it_with_itself": 2, "bond_lengths_ang": {"O": [1.26], "C": [1.39, 1.54]}, "height_over_the_clean_face's_outermost_heavy_atom_ang": 3.8, "rerun": "So r²SCAN and HSE06 were run again from r²SCAN's own ground state, which stops sooner, with less of that transfer, and those are the values here. Where a transfer is real, the first value may be the better one. PBEsol's correction for the images takes the new dipole too. At first r²SCAN gave 291.47 eV.", "doubt": "Its energy was slow to settle, probably as electrons drifted into a level that the hole pulls down. So every functional's value may include some or all of that transfer, and a measured line may be split, or lie higher. ", "binding_energy_eV": {"r²SCAN": 291.77, "HSE06": 291.96, "PBEsol": 291.67}, "shifts": [{"from": "free CH4's C bonded to 4 H", "eV": {"r²SCAN": 0.93, "HSE06": 1.12, "PBEsol": 0.83}, "initial-state_part_in_r²SCAN_eV": 3.68, "final-state_part_in_r²SCAN_eV": -2.75}], "in_r²SCAN": {"bader_charge_without_and_with_the_hole_e": [0.9, -0.28], "species'_gain_of_bader_electrons_with_the_hole": 0.25, "range_of_the_like_atoms'_initial-state_shifts_from_this_one_eV": [0.0, 0.09], "correction_for_the_hole's_images_already_included_eV": 3.19}}, {"line": "C 1s", "atom": "C5", "which_is": "C in C5HCuF6O2, bonded to 3 F and C", "atoms_like_it_with_itself": 2, "bond_lengths_ang": {"F": [1.34, 1.34, 1.34], "C": [1.54]}, "height_over_the_clean_face's_outermost_heavy_atom_ang": 4.8, "binding_energy_eV": {"r²SCAN": 296.78, "HSE06": 297.02, "PBEsol": 296.57}, "shifts": [{"from": "free CH4's C bonded to 4 H", "eV": {"r²SCAN": 5.94, "HSE06": 6.18, "PBEsol": 5.73}, "initial-state_part_in_r²SCAN_eV": 7.45, "final-state_part_in_r²SCAN_eV": -1.51}], "in_r²SCAN": {"bader_charge_without_and_with_the_hole_e": [1.85, 0.89], "species'_gain_of_bader_electrons_with_the_hole": 0.18, "range_of_the_like_atoms'_initial-state_shifts_from_this_one_eV": [0.0, 0.1], "correction_for_the_hole's_images_already_included_eV": 3.42}}, {"line": "C 1s", "atom": "C6", "which_is": "C in C5HCuF6O2, bonded to H and 2 C", "atoms_like_it_with_itself": 1, "bond_lengths_ang": {"H": [1.08], "C": [1.39, 1.4]}, "height_over_the_clean_face's_outermost_heavy_atom_ang": 4.2, "binding_energy_eV": {"r²SCAN": 289.22, "HSE06": 289.18, "PBEsol": 289.22}, "shifts": [{"from": "free CH4's C bonded to 4 H", "eV": {"r²SCAN": -1.62, "HSE06": -1.66, "PBEsol": -1.62}, "initial-state_part_in_r²SCAN_eV": 1.07, "final-state_part_in_r²SCAN_eV": -2.69}], "in_r²SCAN": {"bader_charge_without_and_with_the_hole_e": [-0.01, -1.21], "species'_gain_of_bader_electrons_with_the_hole": 0.23, "correction_for_the_hole's_images_already_included_eV": 3.23}}, {"line": "Si 2p3/2", "atom": "Si7", "which_is": "surface Si bonded to H and 3 Si, and to Cu of the species", "atoms_like_it_with_itself": 1, "bond_lengths_ang": {"H": [1.5], "Si": [2.35, 2.4, 2.4], "species Cu": [2.64]}, "height_over_the_clean_face's_outermost_heavy_atom_ang": 0.0, "binding_energy_eV": {"r²SCAN": 104.2, "HSE06": 104.28, "PBEsol": 104.28}, "shifts": [{"from": "the substrate's own line", "eV": {"r²SCAN": 0.35, "HSE06": 0.37, "PBEsol": 0.29}, "initial-state_part_in_r²SCAN_eV": 0.14, "final-state_part_in_r²SCAN_eV": 0.21}], "in_r²SCAN": {"bader_charge_without_and_with_the_hole_e": [0.53, -0.67], "correction_for_the_hole's_images_already_included_eV": 2.54}}, {"line": "Si 2p3/2", "atom": "Si8", "which_is": "surface Si bonded to 4 Si, and to Cu of the species", "atoms_like_it_with_itself": 1, "bond_lengths_ang": {"Si": [2.37, 2.37, 2.4, 2.43], "species Cu": [2.33]}, "height_over_the_clean_face's_outermost_heavy_atom_ang": -1.2, "binding_energy_eV": {"r²SCAN": 104.13, "HSE06": 104.22, "PBEsol": 104.23}, "shifts": [{"from": "the substrate's own line", "eV": {"r²SCAN": 0.28, "HSE06": 0.31, "PBEsol": 0.24}, "initial-state_part_in_r²SCAN_eV": 0.25, "final-state_part_in_r²SCAN_eV": 0.03}], "in_r²SCAN": {"bader_charge_without_and_with_the_hole_e": [-0.11, -1.34], "correction_for_the_hole's_images_already_included_eV": 2.5}}, {"line": "Si 2p3/2", "atom": "Si9", "which_is": "surface Si bonded to 3 Si, and to Cu of the species", "atoms_like_it_with_itself": 1, "bond_lengths_ang": {"Si": [2.32, 2.38, 2.43], "species Cu": [2.25]}, "height_over_the_clean_face's_outermost_heavy_atom_ang": -0.1, "binding_energy_eV": {"r²SCAN": 103.87, "HSE06": 104.04, "PBEsol": 103.97}, "shifts": [{"from": "the substrate's own line", "eV": {"r²SCAN": 0.02, "HSE06": 0.13, "PBEsol": -0.02}, "initial-state_part_in_r²SCAN_eV": 0.11, "final-state_part_in_r²SCAN_eV": -0.09}], "in_r²SCAN": {"bader_charge_without_and_with_the_hole_e": [0.01, -1.07], "moment_without_and_with_the_hole_muB": [0.19, 0.14], "correction_for_the_hole's_images_already_included_eV": 2.53}}], "agreement_of_the_functionals": {"shifts_whose_sign_they_agree_on": 8, "shifts_whose_sign_they_disagree_on": 0, "other_shifts_within_0.1_eV_of_zero_in_one_or_more": 1, "their_mean_span": "0.16 eV, or 9% of the shifts' mean size"}, "clean_face's_top_atoms'_binding_energies_in_r²SCAN_eV": ["Si bonded to H and 3 Si, 0.0 Å deep: 104.12", "Si bonded to 4 Si, 1.2 Å deep: 103.87"], "structure": {"about": "In Å, with z along the outward normal. The atoms with lines are numbered, and the rest of the species and the slab's nearest atoms follow.", "cell_ang": [[10.872, 0.0, 0.0], [0.0, 10.872, 0.0], [0.0, 0.0, 25.0]], "atoms": ["Cu1 0.00 0.00 0.00", "O2 0.92 -0.77 1.56", "F3 1.65 -0.38 4.95", "C4 0.85 -0.23 2.69", "C5 1.74 -0.93 3.73", "C6 0.09 0.86 3.09", "Si7 2.17 1.02 -1.10", "Si8 0.30 0.13 -2.31", "Si9 -0.59 -1.83 -1.18", "F 3.03 -0.86 3.35", "F 1.41 -2.22 3.84", "C -0.75 1.58 2.22", "C -1.50 2.77 2.84", "F -0.73 3.87 2.78", "F -1.82 2.57 4.13", "F -2.64 3.03 2.18", "O -0.94 1.41 0.99", "H 0.13 1.17 4.12", "H 1.85 1.49 0.29", "Si -2.42 -2.65 -2.34", "Si 3.05 2.81 -2.34", "Si 1.60 -1.22 -3.76", "Si -1.14 1.54 -3.57", "Si 1.12 -3.48 -1.10", "Si 3.83 -0.71 -1.08", "H -1.21 4.38 0.29", "H -3.99 1.61 0.31", "H 1.46 -3.85 0.30", "H 4.21 -1.06 0.32", "Si -1.12 -3.94 -3.81", "Si 4.32 1.51 -3.82"]}, "run_times": ["the ground state of a slab in VASP, in PBEsol and then r²SCAN, with its answer to a field (94 atoms): 978 s on 16 vCPUs (AMD EPYC).", "the ground state of a slab in VASP, in PBEsol and then r²SCAN and then HSE06 (94 atoms): 1,113 s on 16 vCPUs (AMD EPYC).", "a core hole of a slab in VASP, in PBEsol and then r²SCAN, 9 runs (94 atoms): 501 to 1,030 s each on 16 vCPUs (AMD EPYC, Intel Xeon).", "a core hole of a slab in VASP, in PBEsol and then r²SCAN and then HSE06, 9 runs (94 atoms): 774 to 4,042 s each on 16 vCPUs (AMD EPYC, Intel Xeon).", "a core hole of a slab in VASP, in r²SCAN (94 atoms): 1,013 s on 16 vCPUs (AMD EPYC).", "a core hole of a slab in VASP, in r²SCAN and then HSE06 (94 atoms): 1,276 s on 16 vCPUs (AMD EPYC)."]}